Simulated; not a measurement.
{"formula": "BaScGe", "space_group": "P4/nmm", "property": "Bader charges", "method": {"name": "r²SCAN, with Bader's analysis of the density", "program": "our DFT code", "known_error": "In our tests on over 100 crystals, our DFT code's and VASP's mean charges of an element differed by 0.01 e in the median, and by about 0.3 e at most, in perchlorates, where our DFT code's match a calculation with all the electrons."}, "notes": ["A Bader charge is not an oxidation state: in a salt it's usually smaller, and in an alloy it also counts how the atoms share the space.", "Our own script averages the atoms' charges, and gives any maximum of the density on a bond between two like atoms of a non-metal or metalloid to those atoms.", "Electrons between the atoms, as in an electride, count as an atom's unless the density has a maximum there.", "The remaining notes are on the crystal's structure and ground state.", "r²SCAN can give a metal moments that are too large, or that the real one lacks, and can choose the wrong order."], "values": {"mean_charges_e": {"Ba": 0.99, "Sc": 1.38, "Ge": -2.37}, "mean_basin_volumes_Å3": {"Ba": 33.1, "Sc": 13.8, "Ge": 42.2}}, "structure": {"origin_choice": 2, "cell": {"a": 4.827, "c": 7.65}, "sites": [["Ba", "2c", 0.25, 0.25, 0.3575], ["Sc", "2a", 0.75, 0.25, 0], ["Ge", "2c", 0.25, 0.25, 0.8151]], "relaxed_in": "r²SCAN", "starting_structure": "a calculated one from the Alexandria database"}, "ground_state": {"method": "r²SCAN", "program": "our DFT code", "energy_above_hull_meV_per_atom": 40, "magnetic_order": "ferromagnetic"}, "run_times": {"this_property": ["Our DFT code, r²SCAN single point with Bader charges (6 atoms, 512 k-points, spin-polarised): 55 s on 4 vCPUs (AMD EPYC)."]}}